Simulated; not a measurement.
{"material": "amorphous SiO₂/largely crystalline HfO₂ with an oxide layer of Nb, at 10.9×10¹⁴ cations/cm²", "family": "thinner and thicker dipole layers between amorphous silica and largely crystalline hafnia", "design": {"dopant": "Nb", "codopant": null, "share": 50, "cations": 12}, "added_cations_1e14_per_cm2": {"Nb": 10.88}, "method": "Learned potentials made this structure. NEP89 quenched the two films, and PET-MAD relaxed them, and then, with every mass set to 25 u, melted the middle of the stack at 5000 K, held it at 3200 K for 4.5 ps, cooled it to 1400 K in 9 ps and then to 100 K, and relaxed it. r²SCAN at 500 eV (PAW, Γ point, dipole correction) then relaxed it for up to 12 steps, towards 0.12 eV/Å. Atoms tagged 0 stayed where the potentials put them, and those tagged 2 moved as one body. The undoped stacks' and crystalline oxides' values were calculated beforehand in the DFT code, with the same PAW files. A threshold shift is the vacuum step of a blank, which is the same stack with a layer of HfO₂, less this stack's. The blank's layer has as many cations as this one. What HSE06 adds to the blank is taken from a blank with eight. No cell was tested for whether bonds still join the silica to the hafnia.", "check_against_measurements": "At this dose the method failed its check. With La, Al and Y, mean shifts from the blank were 0.37 V off, where predicting no shift gives 0.29, though the three came out in the measured order. From the stack with no layer, which wasn't the check's zero, they were 0.20 V off. The measured values were interpolated or scaled from other doses, and the other elements and quantities are unchecked at this one. No measured shift was compared for Nb.", "limits": "There is no silicon channel, gate metal or fixed charge, and the layer was put at the interface by hand. The potentials have no explicit long-range electrostatics. PET-MAD's energies favour large dipoles more than r²SCAN's do, so it probably exaggerates differences between layers. The slab's free faces can set its gap. The melt's height is fixed by an assumed volume for each oxide, which the added thickness mostly repeats.", "note": "This is one small glass. Its step scatters from glass to glass by 0.6 to 1.2 V, depending on the layer, so only the mean of many is a prediction. A state's shares are as the DFT code divides it among the atoms, and another division would give other shares.", "zero_of_the_shifts": "The blank only adds HfO₂ to HfO₂, which should shift nothing, yet its vacuum step lies 0.41 ± 0.05 V from that of the stack with no layer, for an unknown cause. So the zero of these shifts is unsure by about that much, and those from the blank were mostly more negative than the measured ones.", "threshold_shift_of_all_cells_V": {"mean": -0.447, "standard_error": 0.063, "cells": 127, "mean_from_the_stack_with_no_layer": -0.03}, "r2SCAN": {"vacuum_step_hafnia_less_silica_eV": -2.162, "slab_gap_eV": 3.167, "highest_filled_state_shares": {"O": 0.95, "Si": 0.0, "Hf": 0.01, "Nb": 0.04}, "lowest_empty_state_shares": {"O": 0.32, "Si": 0.0, "Hf": 0.06, "Nb": 0.62}, "threshold_shift_V": 0.185, "largest_force_left_eV_per_angstrom": 0.778, "dopants": {"Nb": {"effective_coordination_number": 4.84, "oxygen_bond_angstrom": 1.935, "share_of_its_oxygens_on_Si": 0.05, "share_of_its_oxygens_on_Hf": 0.6}}, "Si_O_Si_bridges": 47, "oxygens_on_one_Si": 2, "O_O_bonds": 0}, "structure_from_the_learned_potentials": {"cell_angstrom": [10.5, 10.5, 32.0], "elements": "O O Si O Si O O O O O Si Si O O O O O O O Si O O Si O O O O O Si O O O O Si O Si O Si O O Si O O O Si O O O Si O Si Si Si Si Si O O O O O O O O O Si Si Si Si O Si O Si Hf O O O Hf Hf O O O O O O Hf Hf O O O O O O O O O O O O O O O Hf Hf O O Hf Hf O O Hf Hf O O O Hf O O Hf Hf Hf O Hf O O O O O Hf O O Hf Hf O Hf O O O O Hf Hf O O Hf Hf O Nb O O O O O O O O O Nb O O Nb O Nb O O Nb Nb Nb O O Nb Nb O Nb O O O O Nb O O O O Nb O O O O", "tags": "000100110111100000111011001101010000010101100100101111111100111110000000112212212121222121111221222222112111122221221122112121122211211112121112111111111111111111111111111111111111111111", "positions_angstrom": [[3.497, 2.172, 6.554], [4.709, 10.22, 8.881], [0.591, 2.062, 8.916], [7.588, 2.659, 9.568], [2.102, 1.363, 6.564], [1.678, 7.81, 5.457], [0.675, 1.993, 10.52], [3.117, 3.856, 12.139], [9.574, 1.588, 8.573], [8.514, 0.53, 10.854], [6.896, 4.026, 10.033], [0.158, 5.436, 11.935], [5.733, 3.574, 11.106], [1.025, 2.388, 5.899], [9.637, 4.157, 6.647], [4.038, 8.484, 6.109], [7.383, 0.137, 8.524], [5.687, 0.768, 6.714], [4.914, 7.888, 11.031], [3.103, 5.446, 12.057], [0.006, 5.896, 10.366], [10.448, 8.305, 9.19], [4.61, 1.03, 9.856], [7.848, 4.94, 10.951], [1.365, 6.654, 7.837], [8.922, 6.267, 8.268], [8.38, 7.434, 10.604], [2.375, 8.008, 10.096], [2.509, 8.99, 6.215], [7.788, 10.186, 13.411], [2.26, 10.498, 5.689], [3.332, 1.457, 10.752], [4.19, 7.248, 8.485], [8.236, 1.189, 9.392], [9.948, 6.637, 5.922], [6.011, 10.142, 7.856], [7.526, 5.428, 6.228], [3.813, 7.254, 10.036], [5.747, 3.474, 6.629], [6.399, 2.067, 20.957], [4.978, 2.168, 7.169], [0.092, 4.575, 15.558], [1.607, 5.951, 12.442], [4.911, 2.234, 8.812], [9.001, 5.64, 6.776], [6.744, 6.741, 12.61], [5.216, 6.1, 6.589], [1.629, 1.094, 8.113], [0.45, 2.27, 12.106], [0.963, 3.523, 8.276], [5.263, 7.422, 12.573], [9.555, 6.982, 9.576], [5.918, 2.2, 11.975], [3.224, 2.257, 12.194], [8.038, 6.334, 11.767], [3.509, 5.742, 10.509], [4.17, 6.265, 12.966], [1.828, 1.809, 12.851], [6.573, 4.87, 8.682], [2.074, 9.091, 7.767], [7.346, 2.122, 12.685], [5.822, 0.94, 10.929], [6.06, 9.785, 18.004], [4.64, 2.004, 12.969], [8.365, 0.844, 12.451], [6.244, 4.941, 7.075], [4.938, 7.596, 7.117], [1.471, 7.997, 8.762], [6.199, 8.6, 7.389], [1.042, 6.544, 6.238], [1.518, 5.007, 5.954], [0.704, 3.779, 6.674], [9.887, 9.034, 22.427], [8.127, 10.368, 22.908], [6.369, 6.522, 24.728], [9.869, 3.999, 24.538], [6.311, 3.702, 22.342], [8.119, 5.407, 25.02], [8.114, 9.286, 26.474], [7.71, 4.371, 20.348], [6.369, 3.998, 24.536], [8.035, 5.163, 22.803], [2.868, 6.522, 24.73], [8.125, 7.565, 19.152], [4.618, 5.408, 25.02], [1.117, 0.159, 25.006], [8.122, 6.847, 26.54], [3.336, 4.525, 18.416], [9.868, 1.279, 24.72], [9.862, 2.371, 21.015], [8.236, 7.833, 22.573], [8.077, 2.622, 22.744], [4.487, 2.504, 22.415], [4.616, 9.287, 26.478], [4.618, 6.846, 26.543], [1.119, 5.188, 22.904], [6.366, 9.25, 24.525], [4.617, 4.033, 26.489], [9.869, 6.525, 24.718], [4.616, 1.591, 26.535], [9.869, 9.253, 24.523], [6.369, 7.997, 26.111], [4.502, 6.339, 21.117], [4.719, 10.356, 22.771], [2.868, 9.248, 24.524], [4.036, 6.156, 17.418], [9.81, 3.763, 22.459], [1.094, 10.378, 22.884], [9.621, 1.942, 16.589], [1.117, 5.407, 25.019], [9.869, 7.995, 26.105], [1.119, 4.033, 26.491], [1.118, 1.591, 26.537], [6.399, 7.167, 21.09], [2.868, 7.996, 26.111], [2.867, 1.274, 24.719], [6.608, 0.74, 16.004], [4.477, 1.122, 20.744], [9.868, 2.741, 26.118], [6.368, 2.74, 26.117], [1.249, 9.043, 19.008], [1.049, 1.171, 21.192], [8.117, 4.033, 26.493], [2.692, 5.215, 20.996], [2.866, 3.998, 24.535], [0.874, 1.339, 19.021], [10.028, 7.666, 20.761], [4.616, 0.158, 25.004], [1.113, 6.846, 26.54], [6.368, 1.274, 24.722], [8.225, 1.156, 21.281], [2.905, 3.737, 22.42], [8.118, 1.591, 26.539], [2.973, 9.054, 22.426], [1.164, 7.809, 22.594], [2.705, 10.426, 20.942], [0.865, 3.777, 18.068], [1.117, 9.286, 26.477], [8.31, 6.377, 21.072], [8.118, 0.161, 25.005], [4.404, 10.168, 15.663], [4.632, 5.102, 22.883], [6.346, 8.881, 22.431], [2.868, 2.74, 26.114], [7.074, 8.422, 15.672], [9.06, 3.783, 16.203], [4.854, 9.418, 20.386], [8.197, 1.591, 19.171], [9.833, 1.388, 12.863], [3.017, 1.99, 17.03], [0.089, 3.84, 12.201], [4.86, 7.266, 19.097], [2.257, 5.879, 16.461], [5.776, 4.928, 17.994], [2.776, 2.425, 20.483], [6.411, 9.699, 14.756], [9.373, 6.118, 12.684], [7.198, 9.765, 20.681], [6.041, 4.183, 16.109], [7.622, 4.233, 15.03], [6.436, 8.63, 19.295], [5.027, 2.721, 15.871], [2.807, 7.675, 20.741], [9.686, 1.069, 18.222], [4.899, 0.875, 16.856], [1.137, 6.374, 21.261], [4.557, 7.764, 22.663], [9.397, 9.764, 17.956], [3.196, 8.931, 19.037], [6.5, 3.498, 19.163], [5.074, 2.144, 18.926], [10.143, 8.109, 18.696], [7.278, 3.195, 17.401], [4.996, 5.7, 15.752], [1.207, 2.642, 22.621], [9.913, 10.373, 20.9], [2.474, 2.891, 18.48], [9.107, 4.981, 17.553], [10.284, 7.332, 17.043], [5.322, 4.507, 20.581], [3.243, 8.066, 17.439], [0.661, 5.561, 17.25], [0.877, 6.392, 19.104], [5.254, 8.714, 13.507], [10.064, 5.219, 21.037], [3.682, 0.121, 18.487]]}, "structure_after_r2SCAN": {"cell_angstrom": [10.5, 10.5, 32.0], "elements": "O O Si O Si O O O O O Si Si O O O O O O O Si O O Si O O O O O Si O O O O Si O Si O Si O O Si O O O Si O O O Si O Si Si Si Si Si O O O O O O O O O Si Si Si Si O Si O Si Hf O O O Hf Hf O O O O O O Hf Hf O O O O O O O O O O O O O O O Hf Hf O O Hf Hf O O Hf Hf O O O Hf O O Hf Hf Hf O Hf O O O O O Hf O O Hf Hf O Hf O O O O Hf Hf O O Hf Hf O Nb O O O O O O O O O Nb O O Nb O Nb O O Nb Nb Nb O O Nb Nb O Nb O O O O Nb O O O O Nb O O O O", "tags": "000100110111100000111011001101010000010101100100101111111100111110000000112212212121222121111221222222112111122221221122112121122211211112121112111111111111111111111111111111111111111111", "positions_angstrom": [[3.497, 2.172, 6.554], [4.709, 10.22, 8.881], [0.591, 2.062, 8.916], [7.591, 2.651, 9.565], [2.102, 1.363, 6.564], [1.678, 7.81, 5.457], [0.699, 1.994, 10.516], [3.177, 3.893, 12.17], [9.574, 1.588, 8.573], [8.556, 0.506, 10.822], [6.909, 4.016, 10.035], [0.193, 5.458, 11.893], [5.82, 3.526, 11.176], [1.025, 2.388, 5.899], [9.637, 4.157, 6.647], [4.038, 8.484, 6.109], [7.383, 0.137, 8.524], [5.687, 0.768, 6.714], [4.894, 7.966, 11.075], [3.147, 5.481, 12.08], [0.025, 5.893, 10.327], [10.448, 8.305, 9.19], [4.609, 1.031, 9.853], [7.89, 4.925, 10.929], [1.365, 6.654, 7.837], [8.922, 6.267, 8.268], [8.382, 7.439, 10.564], [2.376, 8.001, 10.095], [2.509, 8.99, 6.215], [8.055, 9.864, 13.226], [2.26, 10.498, 5.689], [3.348, 1.493, 10.762], [4.19, 7.248, 8.485], [8.236, 1.189, 9.392], [9.948, 6.637, 5.922], [6.011, 10.142, 7.856], [7.526, 5.428, 6.228], [3.834, 7.291, 10.045], [5.747, 3.474, 6.629], [8.091, 2.314, 20.59], [4.978, 2.168, 7.169], [1.841, 4.831, 15.257], [1.635, 5.986, 12.406], [4.911, 2.234, 8.812], [9.001, 5.64, 6.776], [6.767, 6.719, 12.546], [5.216, 6.1, 6.589], [1.629, 1.094, 8.113], [0.476, 2.282, 12.088], [0.963, 3.523, 8.276], [5.311, 7.438, 12.579], [9.565, 6.984, 9.553], [5.944, 2.12, 12.01], [3.256, 2.293, 12.205], [8.068, 6.335, 11.714], [3.591, 5.774, 10.544], [4.181, 6.335, 13.008], [1.85, 1.863, 12.864], [6.573, 4.87, 8.682], [2.074, 9.091, 7.767], [7.331, 1.877, 12.773], [5.821, 0.906, 10.922], [7.734, 10.258, 17.917], [4.649, 1.982, 12.987], [8.45, 0.716, 12.426], [6.244, 4.941, 7.075], [4.938, 7.596, 7.117], [1.471, 7.997, 8.762], [6.199, 8.6, 7.389], [1.042, 6.544, 6.238], [1.518, 5.007, 5.954], [0.704, 3.779, 6.674], [11.584, 9.287, 22.171], [9.86, 10.608, 22.662], [8.082, 6.721, 24.476], [11.582, 4.198, 24.286], [7.898, 3.842, 22.116], [9.831, 5.606, 24.768], [9.827, 9.485, 26.221], [9.55, 4.778, 19.719], [8.081, 4.197, 24.284], [9.751, 5.369, 22.481], [4.581, 6.72, 24.477], [9.854, 7.903, 18.854], [6.331, 5.607, 24.768], [2.83, 0.358, 24.753], [9.834, 7.046, 26.288], [5.235, 4.981, 18.11], [11.58, 1.478, 24.468], [11.547, 2.614, 20.802], [9.941, 8.065, 22.365], [9.724, 2.86, 22.456], [6.185, 2.698, 22.149], [6.328, 9.486, 26.225], [6.331, 7.045, 26.291], [2.853, 5.406, 22.637], [8.078, 9.449, 24.272], [6.329, 4.232, 26.237], [11.581, 6.724, 24.466], [6.329, 1.79, 26.282], [11.581, 9.452, 24.27], [8.082, 8.196, 25.858], [6.271, 6.545, 20.775], [6.44, 10.521, 22.576], [4.581, 9.447, 24.271], [5.95, 6.57, 16.954], [11.509, 4.002, 22.208], [2.768, 10.593, 22.632], [11.442, 2.214, 16.344], [2.83, 5.606, 24.766], [11.581, 8.194, 25.853], [2.832, 4.232, 26.238], [2.83, 1.79, 26.284], [8.136, 7.444, 20.814], [4.581, 8.195, 25.858], [4.58, 1.473, 24.466], [7.794, 0.522, 15.61], [6.181, 1.343, 20.316], [11.581, 2.94, 25.866], [8.08, 2.939, 25.864], [2.894, 9.397, 18.865], [2.748, 1.415, 20.939], [9.829, 4.232, 26.24], [4.418, 5.442, 20.713], [4.579, 4.196, 24.282], [2.565, 1.694, 18.807], [11.693, 7.916, 20.543], [6.329, 0.357, 24.752], [2.826, 7.045, 26.288], [8.08, 1.473, 24.47], [9.904, 1.392, 21.025], [4.602, 3.966, 22.159], [9.83, 1.79, 26.286], [4.733, 9.267, 22.184], [2.898, 8.024, 22.298], [4.424, 10.696, 20.767], [2.705, 4.264, 17.914], [2.829, 9.485, 26.224], [10.018, 6.629, 20.84], [9.83, 0.36, 24.752], [5.425, 10.492, 15.722], [6.326, 5.301, 22.613], [8.05, 9.094, 22.188], [4.58, 2.939, 25.862], [7.127, 8.187, 15.954], [10.768, 3.988, 15.888], [6.509, 9.62, 20.151], [9.927, 1.938, 18.913], [9.865, 1.393, 12.843], [4.618, 2.396, 16.844], [0.141, 3.862, 12.189], [6.738, 7.463, 18.776], [4.016, 6.273, 16.254], [7.646, 5.15, 17.533], [4.503, 2.71, 20.235], [6.82, 9.504, 14.742], [9.41, 6.156, 12.628], [8.864, 10.02, 20.47], [7.717, 4.275, 15.746], [9.327, 4.362, 14.708], [8.114, 8.906, 19.024], [6.708, 2.777, 15.595], [4.544, 7.907, 20.431], [11.443, 1.349, 17.98], [6.437, 1.175, 16.729], [2.857, 6.613, 20.971], [6.269, 7.934, 22.366], [11.16, 10.051, 17.714], [4.765, 9.233, 18.856], [8.391, 3.717, 18.8], [6.704, 2.495, 18.55], [11.81, 8.328, 18.46], [9.02, 3.257, 17.009], [6.514, 5.583, 15.244], [2.918, 2.862, 22.373], [11.594, 10.632, 20.64], [4.329, 3.387, 18.297], [10.806, 5.166, 17.226], [11.956, 7.592, 16.774], [7.198, 4.758, 20.349], [4.924, 8.364, 17.299], [2.377, 5.842, 16.845], [2.524, 6.752, 18.858], [5.476, 8.665, 13.612], [11.784, 5.459, 20.796], [5.33, 0.499, 18.436]]}, "run_times": ["melt and quench of 2 cells with the learned potential PET-MAD, 64 runs (186 atoms): 3,165 to 6,610 s each on 4 vCPUs (AMD EPYC, Intel Xeon).", "r²SCAN relaxation, 128 runs (186 atoms): 113 to 1,153 s each on 16 vCPUs (AMD EPYC, Intel Xeon).", "HSE06 single point, 4 runs (186 atoms): 591 to 1,228 s each on 16 vCPUs (AMD EPYC, Intel Xeon)."]}